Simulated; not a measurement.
{"formula": "Mg15Zr", "space_group": "P-6m2", "property": "orbital make-up of the electronic states", "method": {"name": "r²SCAN, with Löwdin's projections of the states", "program": "our DFT code", "known_error": "In our tests on 61 crystals, our DFT code and VASP agreed within 0.05 eV on a centre and 1 point on a share nine times in ten, but another choice of orbitals often changes a share by 10 to 60% of itself, and typically moves a centre by 0.1 eV, or by 0.3 for an early metal's d and 0.7 for a metal's p."}, "notes": ["Our DFT code projects the states on free atoms' orbitals, made orthogonal by Löwdin's method, and our own script averages over energy, so counts and shares are approximate.", "A shell's centre is the mean energy of the middle 80% of its filled states, over all its element's atoms, and its marks are the means around their 10% and 90% points. Its count includes its share of the bonds, so a formally empty shell has one too.", "Energies are from the Fermi level, and states are counted down to −17 eV. A shell may have gaps between its marks, so its centre is a mean and needn't be a level. Weight in a distant band can pull a mark far out, and the centre too.", "Densities of states are of both spins, and are converged to about 5%, except beside narrow peaks and in dips. Those at the Fermi level are averaged over about 0.1 eV, so beside a steep edge they take in its tail."], "caution": "Some of these results are doubtful; see the notes after them.", "values": {"filled_shells": {"Zr 4d": {"electrons_per_atom": 4.0, "centre_eV": -1.05, "lower_mark_eV": -2.9, "upper_mark_eV": -0.2}}, "states_at_the_fermi_level_per_eV_per_atom": 0.42, "mean_states_per_eV_per_atom_in_ranges_from_the_fermi_level": {"−1.5 to 0 eV": 0.48, "−0.3 to 0 eV": 0.41, "0 to 0.3 eV": 0.49, "0 to 1.5 eV": 0.47}, "shares_at_the_fermi_level_percent": {"Zr 4d": 28, "the rest": 72}, "states_at_the_fermi_level_per_eV_per_atom_of_its_element": {"Zr 4d": 1.91}}, "structure": {"cell": {"a": 6.398, "c": 10.168}, "sites": [["Mg", "1a", 0, 0, 0], ["Mg", "2h", "1/3", "2/3", 0.2555], ["Mg", "3j", 0.4992, 0.5008, 0], ["Mg", "3k", 0.5037, 0.4963, 0.5], ["Mg", "6n", 0.836, 0.164, 0.2511], ["Zr", "1b", 0, 0, 0.5]], "relaxed_in": "r²SCAN", "starting_structure": "a calculated one from the Materials Project"}, "ground_state": {"method": "r²SCAN", "program": "our DFT code", "energy_above_hull_meV_per_atom": 21, "magnetic_order": "none"}, "notes_on_the_results": {"notes": ["Within 1.5 eV of the Fermi level the density of states, per eV and atom and averaged over about 0.1 eV, is highest (0.58) at −0.85 eV. Within 1.5 eV of the Fermi level it is lowest (0.35) at +1.15 eV.", "The rest of the states lies in shells that aren't named, such as most elements' outer s, or in no orbital, as between the atoms. At the Fermi level it is so large that the named shells are a poor description. Most metals' empty p shells aren't projected on, so their neighbours' counts and shares take in part of that weight."]}, "run_times": {"this_property": ["Our DFT code, r²SCAN single point with density of states (16 atoms, 196 k-points, 1,008-point k-mesh for the density of states): 21 s on 16 vCPUs (AMD EPYC)."]}}